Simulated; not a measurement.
{"formula": "Mn3TiO6", "space_group": "P1", "property": "electric field gradients and quadrupole couplings", "method": {"name": "r²SCAN+U (U = 1.7 eV on Mn and 1.4 eV on Ti)", "program": "dft", "known_error": "In our tests on 74 crystals, none a known magnet or with a U, 83 quadrupole couplings lay typically 10% from the measured ones, but small ones can be far off, and in four salts with nearly degenerate d orbitals Fe's Mössbauer splittings were mostly 1.6 to 3 times too large."}, "notes": ["The gradients are for atoms at rest. Vzz is the tensor's principal value of largest size. A coupling is the size of eQVzz/h, for the isotope's tabulated quadrupole moment Q (Stone, IAEA, INDC(NDS)-0833, 2021). A site's number counts its element's sites in the structure's order.", "The gradients are those of the magnetic state, whose order, uneven filling of the orbitals or slight distortion can give a site a gradient or an asymmetry that the structure's symmetry forbids. Where it makes a site's atoms differ, the largest is given. An NQR line leaves out the hyperfine field of that order, which would split it.", "The remaining notes are on the crystal's structure and ground state.", "In our tests on oxides, the gap in r²SCAN with a U missed measured ones by 0.5 eV on average, and was about as often too wide as too narrow.", "r²SCAN+U can choose the wrong magnetic order, or give one to a crystal that really has none.", "With a U, an order of the d orbitals can distort a crystal far more than it really does."], "caution": "Some of these results are doubtful; see the notes after them.", "structure": {"cell": {"a": 6.001, "b": 6.006, "c": 6.075, "alpha": 93.05, "beta": 91.7, "gamma": 91.95}, "sites": [["Mn", "1a", 0, 0, 0], ["Mn", "1a", 0.1125, 0.1483, 0.5004], ["Mn", "1a", 0.2653, 0.6188, 0.8072], ["Mn", "1a", 0.4765, 0.3258, 0.1616], ["Mn", "1a", 0.5952, 0.8406, 0.2829], ["Mn", "1a", 0.7535, 0.5136, 0.6513], ["Ti", "1a", 0.0364, 0.5776, 0.2371], ["Ti", "1a", 0.5455, 0.0715, 0.7313], ["O", "1a", 0.1025, 0.2783, 0.1261], ["O", "1a", 0.144, 0.5069, 0.5248], ["O", "1a", 0.2282, 0.9957, 0.775], ["O", "1a", 0.3358, 0.6624, 0.117], ["O", "1a", 0.4132, 0.1157, 0.4198], ["O", "1a", 0.4971, 0.3969, 0.8115], ["O", "1a", 0.5959, 0.7785, 0.628], ["O", "1a", 0.6526, 0.0451, 0.0196], ["O", "1a", 0.739, 0.5097, 0.3112], ["O", "1a", 0.8365, 0.2064, 0.6467], ["O", "1a", 0.9594, 0.6761, 0.9139], ["O", "1a", 0.9754, 0.8925, 0.3035]], "relaxed_in": "r²SCAN+U (U = 1.7 eV on Mn and 1.4 eV on Ti)", "starting_structure": "a calculated one from the Alexandria database"}, "values": {"sites": {"Mn1": {"Vzz_1e21_V_per_m2": -3.02, "asymmetry": 0.74, "Vzz_axis": "towards a neighbouring O", "isotope": "55Mn", "quadrupole_coupling_size_MHz": 24.1, "highest_NQR_line_MHz": 6.65}, "Mn2": {"Vzz_1e21_V_per_m2": -2.54, "asymmetry": 0.38, "Vzz_axis": "at 84° to its shortest bond (to O)", "isotope": "55Mn", "quadrupole_coupling_size_MHz": 20.3, "highest_NQR_line_MHz": 5.92}, "Mn3": {"Vzz_1e21_V_per_m2": 2.78, "asymmetry": 0.44, "Vzz_axis": "at 78° to its shortest bond (to O)", "isotope": "55Mn", "quadrupole_coupling_size_MHz": 22.1, "highest_NQR_line_MHz": 6.41}, "Mn4": {"Vzz_1e21_V_per_m2": 2.64, "asymmetry": 0.64, "Vzz_axis": "at 77° to its shortest bond (to O)", "isotope": "55Mn", "quadrupole_coupling_size_MHz": 21.0, "highest_NQR_line_MHz": 5.9}, "Mn5": {"Vzz_1e21_V_per_m2": -3.0, "asymmetry": 0.34, "Vzz_axis": "at 71° to its shortest bond (to O)", "isotope": "55Mn", "quadrupole_coupling_size_MHz": 24.0, "highest_NQR_line_MHz": 7.03}, "Mn6": {"Vzz_1e21_V_per_m2": -2.18, "asymmetry": 0.21, "Vzz_axis": "at 86° to its shortest bond (to O)", "isotope": "55Mn", "quadrupole_coupling_size_MHz": 17.4, "highest_NQR_line_MHz": 5.17}, "Ti1": {"Vzz_1e21_V_per_m2": 4.2, "asymmetry": 0.43, "isotope": "49Ti", "quadrupole_coupling_size_MHz": 25.1, "highest_NQR_line_MHz": 5.27}, "Ti2": {"Vzz_1e21_V_per_m2": 2.61, "asymmetry": 0.69, "isotope": "49Ti", "quadrupole_coupling_size_MHz": 15.6, "highest_NQR_line_MHz": 3.17}, "O1": {"Vzz_1e21_V_per_m2": 5.14, "asymmetry": 0.15, "isotope": "17O", "quadrupole_coupling_size_MHz": 3.18, "highest_NQR_line_MHz": 0.95}, "O2": {"Vzz_1e21_V_per_m2": -3.58, "asymmetry": 0.97, "isotope": "17O", "quadrupole_coupling_size_MHz": 2.22, "highest_NQR_line_MHz": 0.59}, "O3": {"Vzz_1e21_V_per_m2": -4.18, "asymmetry": 0.62, "isotope": "17O", "quadrupole_coupling_size_MHz": 2.59, "highest_NQR_line_MHz": 0.73}, "O4": {"Vzz_1e21_V_per_m2": 6.13, "asymmetry": 0.35, "isotope": "17O", "quadrupole_coupling_size_MHz": 3.8, "highest_NQR_line_MHz": 1.11}, "O5": {"Vzz_1e21_V_per_m2": 6.78, "asymmetry": 0.37, "isotope": "17O", "quadrupole_coupling_size_MHz": 4.2, "highest_NQR_line_MHz": 1.23}, "O6": {"Vzz_1e21_V_per_m2": -5.31, "asymmetry": 0.53, "isotope": "17O", "quadrupole_coupling_size_MHz": 3.29, "highest_NQR_line_MHz": 0.939}, "O7": {"Vzz_1e21_V_per_m2": 3.9, "asymmetry": 0.91, "isotope": "17O", "quadrupole_coupling_size_MHz": 2.41, "highest_NQR_line_MHz": 0.647}, "O8": {"Vzz_1e21_V_per_m2": 2.86, "asymmetry": 0.72, "isotope": "17O", "quadrupole_coupling_size_MHz": 1.77, "highest_NQR_line_MHz": 0.49}, "O9": {"Vzz_1e21_V_per_m2": 2.89, "asymmetry": 0.77, "isotope": "17O", "quadrupole_coupling_size_MHz": 1.79, "highest_NQR_line_MHz": 0.492}, "O10": {"Vzz_1e21_V_per_m2": -5.51, "asymmetry": 0.72, "isotope": "17O", "quadrupole_coupling_size_MHz": 3.41, "highest_NQR_line_MHz": 0.945}, "O11": {"Vzz_1e21_V_per_m2": -3.26, "asymmetry": 0.98, "isotope": "17O", "quadrupole_coupling_size_MHz": 2.02, "highest_NQR_line_MHz": 0.535}, "O12": {"Vzz_1e21_V_per_m2": -3.0, "asymmetry": 0.92, "isotope": "17O", "quadrupole_coupling_size_MHz": 1.86, "highest_NQR_line_MHz": 0.498}}}, "ground_state": {"method": "r²SCAN+U", "program": "dft", "energy_above_hull_meV_per_atom": 74, "magnetic_order": "ferromagnetic"}, "notes_on_the_results": {"notes": ["By Löwdin's projections, Mn1's d orbitals hold 5.03 electrons, and dxy + dx²−y² − (dxz + dyz)/2 − dz² is −0.04, with z along the axis of Vzz; Mn3's d orbitals hold 5.04 electrons, and dxy + dx²−y² − (dxz + dyz)/2 − dz² is −0.27, with z along the axis of Vzz; Mn5's d orbitals hold 5.19 electrons, and dxy + dx²−y² − (dxz + dyz)/2 − dz² is −0.02, with z along the axis of Vzz. These counts move charge from anions to cations, so they compare only between sites with like neighbours, and to about 0.03 electron. A positive imbalance makes Vzz more positive, but uneven p orbitals, which aren't counted, often outweigh it.", "Where the asymmetry is near 1, Vzz's sign and axis say little.", "The remaining notes are on the crystal's structure and ground state.", "The crystal's relaxation began in space group R-3 with 20 atoms in the primitive cell, and didn't keep that symmetry.", "The gap depends on the magnetic order: on the k-points of the final runs in r²SCAN+U, an order with opposed spins at +7.5 meV per Mn has a gap about 0.3 eV wider than the given order's.", "The electrons with a U may settle in several states, and this is the lowest that a search found in this cell."]}, "run_times": {"this_property": ["r²SCAN+U single point with electric field gradients (20 atoms, 180 k-points, spin-polarised): 1.7 min on 16 vCPUs (AMD EPYC).", "r²SCAN+U single point (20 atoms, 180 k-points, spin-polarised): 1.7 min on 16 vCPUs (AMD EPYC).", "Together these used 54 vCPU-minutes."]}}